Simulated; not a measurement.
{"formula": "NbN", "space_group": "P6_3/mmc", "property": "surface energy and work function", "of": {"face": "(1 0 -1 1)", "terminations": ["Nb, with N at 0.20 Å beneath it as cut", "N, with Nb at 0.97 Å beneath it as cut"]}, "method": {"name": "r²SCAN on a slab", "program": "dft", "known_error": "In our r²SCAN tests, work functions were 0.2 eV too low on average and up to 0.7 (37 faces of 16 crystals), and five elements' mean surface energies within 21% of measurement; compounds' are untested."}, "notes": ["The surface stress is rough: in our test on one face of a metal, it went from 0.8 to 1.9 N/m with the mesh and the thickness.", "The cut breaks 38.4 Nb–Nb (2.97 to 3.27 Å) and 27.4 Nb–N (2.21 Å) bonds per nm², for the two new faces together.", "The slab's two sides differ, so its energy and stress are their means, and any pair of numbers is in the order of the terminations.", "The slab is bare and stoichiometric. A learned potential (PET-OMat) chose its cut and starting positions, from which r²SCAN relaxed it, with its middle held. A reconstruction may have been missed, and no other thickness was tried.", "The remaining notes are on the crystal's structure and ground state.", "A real form can lie above another if it is made at high pressure or temperature. DFT can also misrank two forms, as r²SCAN puts rutile above anatase, and hcp Co above bcc."], "values": {"mean_surface_energy_J_per_m2": 2.45, "work_function_eV": [3.71, 4.33], "mean_tensile_surface_stress_averaged_over_directions_N_per_m": 3.7, "outer_atoms_move_out_from_slab_middle_A": [{"Nb": -0.11}, {"N": -0.25}]}, "measured": ["Measured on NbN (phase not stated): work function 3.92 eV."], "structure": {"cell": {"a": 2.97, "c": 5.58}, "sites": [["Nb", "2c", "1/3", "2/3", 0.25], ["N", "2a", 0, 0, 0]], "relaxed_in": "r²SCAN", "starting_structure": "a measured one from the Crystallography Open Database", "slab": {"atoms": 28, "thickness_A": 16.4, "surface_cell": {"a": 2.97, "b": 6.32, "gamma": 76.4}}}, "ground_state": {"method": "r²SCAN", "program": "dft", "energy_above_hull_meV_per_atom": 27, "magnetic_order": "none"}, "notes_on_the_results": {"notes": ["Another cut of this face gives 2.4 J/m².", "The remaining notes are on the crystal's structure and ground state.", "The crystal lies 27 meV per atom above another structure of this formula, one built by analogy with a form of TaN, in space group P-62m."]}, "run_times": {"this_property": ["The learned potential PET-OMat, screening and relaxations of candidate slabs, 3 runs (at most 112 atoms): from 25 s (1 face) to 73 s (13 faces) on 16 vCPUs, summing to 2.2 min.", "r²SCAN relaxation in a fixed cell, 4 runs (cell with vacuum): from 53 s (24 atoms, 91 k-points, 5 steps) to 6.2 min (56 atoms, 42 k-points, 6 steps) on 16 vCPUs (AMD EPYC), summing to 12 min.", "r²SCAN single point, 6 runs: from 11 s (8 atoms, 2,508 k-points) to 1.8 min (56 atoms, 90 k-points, cell with vacuum) on 16 vCPUs, summing to 4.4 min.", "r²SCAN single point, 2 runs (4 atoms): 34 s (4,940 k-points) and 47 s (4,788 k-points) on 4 vCPUs (Intel Xeon).", "Together these used 5.2 vCPU-hours.", "These runs were for 4 cuts of its faces together."]}}